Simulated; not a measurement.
{"formula": "CsBiMgSe3", "space_group": "P2_1/m", "property": "orbital make-up of the electronic states", "method": {"name": "r²SCAN+rVV10, with Löwdin's projections of the states", "program": "our DFT code", "known_error": "In our tests on 61 crystals, our DFT code and VASP agreed within 0.05 eV on a centre and 1 point on a share nine times in ten, but another choice of orbitals often changes a share by 10 to 60% of itself, and typically moves a centre by 0.1 eV, or by 0.3 for an early metal's d and 0.7 for a metal's p."}, "notes": ["Our DFT code projects the states on free atoms' orbitals, made orthogonal by Löwdin's method, and our own script averages over energy, so counts and shares are approximate.", "A shell's centre is the mean energy of the middle 80% of its filled states, over all its element's atoms, and its marks are the means around their 10% and 90% points. Its count includes its share of the bonds, so a formally empty shell has one too.", "Energies are from the valence-band top, and states are counted down to −17 eV. A shell may have gaps between its marks, so its centre is a mean and needn't be a level. Weight in a distant band can pull a mark far out, and the centre too.", "The shares of the highest filled and the lowest empty state are means over any states that are degenerate with them. Those within 0.3 eV can differ, since a flatter band nearby can outweigh that state.", "The rest of the states lies in shells that aren't named, such as most elements' outer s, or in no orbital, as between the atoms. Most metals' empty p shells aren't projected on, so their neighbours' counts and shares take in part of that weight.", "The empty d shell of Cs isn't projected on, so the other atoms' shares take in part of that weight.", "These states are calculated without spin–orbit coupling, which would split Bi 6p, Cs 5p and Se 4p.", "The remaining notes are on the crystal's structure and ground state.", "Without spin–orbit coupling, the gap in r²SCAN+rVV10 of a compound of Pb, Bi or Po can be far wider than the real one, as it is in PbTe and Bi₂Te₃.", "With spin–orbit coupling a gap in r²SCAN+rVV10 is usually too narrow, so it needn't be nearer the real one than the gap without."], "structure": {"cell": {"a": 9.702, "b": 4.304, "c": 10.251, "beta": 109.24}, "sites": [["Cs", "2e", 0.2091, 0.25, 0.2423], ["Bi", "2e", 0.6663, 0.25, 0.1252], ["Mg", "2e", 0.0891, 0.25, 0.6124], ["Se", "2e", 0.1247, 0.25, 0.8707], ["Se", "2e", 0.5339, 0.25, 0.8423], ["Se", "2e", 0.8117, 0.25, 0.4643]], "relaxed_in": "r²SCAN+rVV10", "starting_structure": "a calculated one from the Alexandria database"}, "values": {"filled_shells": {"Cs 5p": {"electrons_per_atom": 6.0, "centre_eV": -7.93, "lower_mark_eV": -8.2, "upper_mark_eV": -7.8}, "Bi 6s": {"electrons_per_atom": 2.0, "centre_eV": -9.76, "lower_mark_eV": -13.0, "upper_mark_eV": -3.2}, "Bi 6p": {"electrons_per_atom": 2.3, "centre_eV": null, "lower_mark_eV": null, "upper_mark_eV": -1.7}, "Se 4p": {"electrons_per_atom": 5.0, "centre_eV": -1.59, "lower_mark_eV": -3.4, "upper_mark_eV": -0.5}}, "shares_within_0.3_eV_of_the_valence_band_top_percent": {"Se 4p": 85, "Bi 6s": 10, "Bi 6p": 1, "the rest": 3}, "shares_within_0.3_eV_of_the_conduction_band_bottom_percent": {"Bi 6p": 62, "Se 4p": 18, "the rest": 20}, "shares_of_the_highest_filled_state_percent": {"Se 4p": 86, "Bi 6s": 10, "Bi 6p": 1, "the rest": 3}, "shares_of_the_lowest_empty_state_percent": {"Bi 6p": 60, "Se 4p": 14, "the rest": 25}}, "ground_state": {"method": "r²SCAN+rVV10", "program": "our DFT code", "energy_above_hull_meV_per_atom": 24, "magnetic_order": "none"}, "notes_on_the_results": {"notes": ["Part of Bi 6p lies far down, among the s bands, which pull its lower mark down to −10.0 eV, and can pull its centre too, which comes out at −3.38 eV, so neither is given as a value.", "The highest energy at which Cs 5p holds most of the states is −7.67 eV, and the next band begins 3.80 eV above that."]}, "run_times": {"this_property": ["Our DFT code, r²SCAN+rVV10 single point with density of states (12 atoms, 54 k-points, 468-point k-mesh for the density of states): 42 s on 16 vCPUs (Intel Xeon)."]}}